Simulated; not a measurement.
{"formula": "Sb2O5", "space_group": "C2/c", "property": "surface energy and band edges", "of": {"face": "(1 1 0)", "termination": "O, with SbO at 0.18 Å beneath it as cut"}, "method": {"name": "r²SCAN on a slab, with HSE06 for the band edges that are marked so", "program": "dft", "known_error": "In our tests on ten faces, ionisation energies were on average 0.4 eV off in HSE06 and 0.8 in r²SCAN, and up to 1.1 and 1.7 too low (MgO), and seven faces' affinities 0.3 and 0.4 eV off on average, and up to 0.9 and 1.2; the surface energy is untested."}, "notes": ["The cut breaks 11.1 Sb–O (2.04 to 2.09 Å) bonds per nm², for the two new faces together.", "The slab is bare and stoichiometric. A learned potential (PET-OMat) chose its cut and starting positions, from which r²SCAN relaxed it, with its middle held. A reconstruction may have been missed.", "The values leave out spin–orbit coupling.", "The remaining notes are on the crystal's structure and ground state.", "The gap in r²SCAN is typically 20 to 30% too narrow, by our tests."], "structure": {"cell": {"a": 12.697, "b": 4.807, "c": 5.447, "beta": 103.74}, "sites": [["Sb", "8f", 0.1381, 0.241, 0.2805], ["O", "4e", 0, 0.4191, 0.25], ["O", "8f", 0.1029, 0.0848, 0.951], ["O", "8f", 0.2026, 0.4209, 0.6234]], "relaxed_in": "r²SCAN", "starting_structure": "a measured one from the Crystallography Open Database", "slab": {"atoms": 70, "thickness_A": 22.4, "surface_cell": {"a": 5.45, "b": 6.79, "gamma": 102.8}}}, "values": {"surface_energy_J_per_m2": 1.11, "ionisation_energy_eV": 7.38, "electron_affinity_eV": 6.02, "ionisation_energy_hse06_eV": 8.15, "electron_affinity_hse06_eV": 5.82, "gap_at_face_eV": 1.36, "tensile_surface_stress_averaged_over_directions_N_per_m": 0.6, "outer_atoms_move_out_from_slab_middle_A": {"O": 0.08}}, "ground_state": {"method": "r²SCAN", "program": "dft", "energy_above_hull_meV_per_atom": 0, "magnetic_order": "none"}, "run_times": {"this_property": ["The learned potential PET-OMat, first guess at the structure, which DFT may not use (14 atoms): 10 s on 4 vCPUs (AMD EPYC).", "The learned potential PET-OMat, screening and relaxations of candidate slabs, 3 runs (at most 128 atoms): from 1.8 min (1 face) to 6.0 min (17 faces) on 16 vCPUs (Intel Xeon), summing to 10 min.", "r²SCAN relaxation in a fixed cell, 6 runs (cell with vacuum): from 9 s (28 atoms, 12 k-points, 5 steps) to 41 s (70 atoms, 15 k-points, 6 steps) on 16 vCPUs (AMD EPYC), summing to 2.3 min.", "r²SCAN single point, 6 runs: from 10 s (28 atoms, 9 k-points, cell with vacuum) to 26 s (28 atoms, 20 k-points, cell with vacuum) on 4 vCPUs (AMD EPYC), summing to 1.7 min.", "r²SCAN single point, 6 runs (cell with vacuum): from 11 s (42 atoms, 12 k-points) to 44 s (70 atoms, 24 k-points) on 16 vCPUs (AMD EPYC), summing to 2.2 min.", "r²SCAN single point with band energies, 3 runs (cell with vacuum): from 27 s (42 atoms, 20 k-points, bands at 28 k-points) to 2.0 min (70 atoms, 24 k-points, bands at 29 k-points) on 16 vCPUs (AMD EPYC), summing to 3.2 min.", "r²SCAN single point with band energies, 2 runs (14 atoms, bands at 1 k-point): 8 s (48 k-points) and 9 s (100 k-points) on 4 vCPUs (AMD EPYC).", "HSE06 single point with band energies (14 atoms, 100 k-points, bands at 3 k-points): 30 s on 16 vCPUs (AMD EPYC).", "HSE06 single point, 3 runs (cell with vacuum): from 1.7 min (28 atoms, 9 k-points) to 24 min (42 atoms, 12 k-points) on 16 vCPUs (AMD EPYC), summing to 30 min.", "Together these used 13 vCPU-hours.", "These runs were for 3 cuts of its faces together."]}}